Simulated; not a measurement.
{"formula": "La6NiRhIn2", "space_group": "P-1", "property": "electric field gradients and quadrupole couplings", "method": {"name": "r²SCAN", "program": "our DFT code", "known_error": "In our tests on 74 crystals, 83 quadrupole couplings of various elements lay typically 10% from the measured ones, and within 25% four times in five, though small ones can be far off."}, "notes": ["The gradients are for atoms at rest. Vzz is the tensor's principal value of largest size. A coupling is the size of eQVzz/h, for the isotope's tabulated quadrupole moment Q (Stone, IAEA, INDC(NDS)-0833, 2021). A site's number counts its element's sites in the structure's order.", "Spin–orbit coupling is left out, which can move the gradients at and beside In. In our tests it moved some heavy elements' by next to nothing, and Bi's in Bi₂Se₃ by over half.", "The gradient at Ni is less sure than the known error says. In our repeats of gradients over 0.3 × 10²¹ V/m² that passed our other checks, our DFT code's and VASP's sizes differed by over a quarter at 17 of 48 sites of Ni and 12 of 44 of Ir, against 4% of all others."], "caution": "Some of these results are doubtful; see the notes after them.", "structure": {"cell": {"a": 7.538, "b": 7.685, "c": 7.7, "alpha": 120.98, "beta": 117.1, "gamma": 90.39}, "sites": [["La", "2i", 0.1781, 0.6858, 0.9205], ["La", "2i", 0.2564, 0.1777, 0.5091], ["La", "2i", 0.3087, 0.2521, 0.0768], ["Ni", "1a", 0, 0, 0], ["Rh", "1e", 0.5, 0.5, 0], ["In", "2i", 0.2545, 0.7451, 0.5112]], "relaxed_in": "r²SCAN", "starting_structure": "a calculated one from the Alexandria database"}, "values": {"sites": {"La1": {"Vzz_1e21_V_per_m2": 7.7, "asymmetry": 0.74, "isotope": "139La", "quadrupole_coupling_size_MHz": 38.3, "highest_NQR_line_MHz": 7.74}, "La2": {"Vzz_1e21_V_per_m2": -5.73, "asymmetry": 0.63, "isotope": "139La", "quadrupole_coupling_size_MHz": 28.5, "highest_NQR_line_MHz": 5.86}, "La3": {"Vzz_1e21_V_per_m2": 7.61, "asymmetry": 0.67, "isotope": "139La", "quadrupole_coupling_size_MHz": 37.9, "highest_NQR_line_MHz": 7.74}, "Ni": {"Vzz_1e21_V_per_m2": -10.2, "asymmetry": 0.31, "isotope": "61Ni", "quadrupole_coupling_size_MHz": 39.9, "highest_NQR_line_MHz": 20.3}, "Rh": {"Vzz_1e21_V_per_m2": 2.68, "asymmetry": 0.32}, "In": {"Vzz_1e21_V_per_m2": -3.06, "asymmetry": 0.38, "Vzz_axis": "at 85° to its shortest bond (to La)", "isotope": "115In", "quadrupole_coupling_size_MHz": 57.1, "highest_NQR_line_MHz": 9.4}}}, "ground_state": {"method": "r²SCAN", "program": "our DFT code", "energy_above_hull_meV_per_atom": 74, "magnetic_order": "none"}, "notes_on_the_results": {"notes": ["By Löwdin's projections, In's p orbital along the axis of Vzz holds 0.90 electrons, and the two across it 0.84 each on average. These counts move charge from anions to cations, so they compare only between sites with like neighbours, and to about 0.03 electron. In our tests an imbalance of under 0.2 electron followed the gradient poorly.", "At La1, La2, La3, Ni and Rh, a coarser mesh of k-points may change the gradient by up to a quarter, or by 0.04 × 10²¹ V/m² where it is small.", "The remaining notes are on the crystal's structure and ground state.", "The crystal's relaxation moved far from the starting structure."]}, "run_times": {"this_property": ["Our DFT code, r²SCAN single point with electric field gradients, 2 runs (10 atoms): 48 s (648 k-points) and 2.5 min (11×11×11 k-mesh) on 16 vCPUs.", "Our DFT code, r²SCAN single point (10 atoms, 7×7×7 k-mesh): 36 s on 16 vCPUs (AMD EPYC).", "Together these used 63 vCPU-minutes."]}}